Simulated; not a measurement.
{"formula": "Fe2Rh9Ir", "space_group": "P4/mmm", "property": "Bader charges", "method": {"name": "r²SCAN, with Bader's analysis of the density", "program": "our DFT code", "known_error": "In our tests on over 100 crystals, our DFT code's and VASP's mean charges of an element differed by 0.01 e in the median, and by about 0.3 e at most, in perchlorates, where our DFT code's match a calculation with all the electrons."}, "notes": ["Sites are numbered by element in the order of the structure's list, and are given only where an element's atoms differ by 0.05 e or more.", "A Bader charge is not an oxidation state: in a salt it's usually smaller, and in an alloy it also counts how the atoms share the space.", "Our own script averages the atoms' charges, and gives any maximum of the density on a bond between two like atoms of a non-metal or metalloid to those atoms.", "Electrons between the atoms, as in an electride, count as an atom's unless the density has a maximum there.", "The values leave out spin–orbit coupling.", "The remaining notes are on the crystal's structure and ground state.", "r²SCAN puts the magnetic metals Cr, Fe and Co too low in energy beside many of their compounds, so one that has been made can seem unstable, most of all where that element is among its competing phases.", "r²SCAN can give a metal moments that are too large, or that the real one lacks, and can choose the wrong order."], "structure": {"cell": {"a": 3.791, "c": 11.36}, "sites": [["Fe", "2g", 0, 0, 0.338], ["Rh", "1c", 0.5, 0.5, 0], ["Rh", "2e", 0, 0.5, 0.5], ["Rh", "2h", 0.5, 0.5, 0.3339], ["Rh", "4i", 0, 0.5, 0.1671], ["Ir", "1a", 0, 0, 0]], "relaxed_in": "r²SCAN", "starting_structure": "a calculated one from the Alexandria database"}, "values": {"mean_charges_e": {"Fe": 0.77, "Rh": -0.16, "Ir": -0.13}, "charges_of_unlike_sites_e": {"Rh1": 0.04, "Rh2": -0.27, "Rh3": -0.25, "Rh4": -0.1}, "mean_basin_volumes_Å3": {"Fe": 10.0, "Rh": 14.2, "Ir": 15.1}}, "ground_state": {"method": "r²SCAN", "program": "our DFT code", "energy_above_hull_meV_per_atom": 25, "magnetic_order": "antiferromagnetic"}, "run_times": {"this_property": ["Our DFT code, r²SCAN single point with Bader charges (12 atoms, 486 k-points, spin-polarised): 64 s on 16 vCPUs (AMD EPYC)."]}}